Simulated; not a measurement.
{"subject": "Diffusion of one H adatom on Au(111)", "series": ["Adatoms on Au(111), in which the adatom changes", "H adatoms on metals' close-packed faces, in which the substrate's metal changes"], "substrate": "The cell has Au₆₄ and one adatom, in 11.60 × 11.60 Å at 60°, and is 22.6 Å high. It was cut from the fcc crystal (a = 4.101 Å in r²SCAN+rVV10), with close-packed rows along x, and its lowest 32 atoms are held. The clean slab was relaxed in each semilocal method, also from one random shake, which found nothing lower by over 0.02 eV. No other reconstruction was tried, whatever the real face does.", "method": {"r²SCAN+rVV10": "Plane-wave PAW in the DFT code, with a cutoff of 510 eV (the middle of a smooth one), 3 × 3 k-points centred on Γ, Gaussian smearing of 0.15 eV extrapolated to zero, and a dipole correction. Sites and saddles were run without spin, unless a test of each found a lower magnetic state. Each site and saddle is converged to 0.03 eV/Å on DFT's own forces, and each saddle's DFT curvature along its path is negative or nearly zero, unless a doubt says otherwise. Forces had an SCF tolerance of 1e-6 eV an atom, which is looser than the default. Each energy had the default, and the program's search for lower electronic states.", "PBEsol": "Converged in the same way at its own lattice constant (-0.4%), with a cutoff of 510 eV. Its points began at r²SCAN+rVV10's, and it had no search of its own for other sites or paths.", "RPBE": "Converged in the same way at its own lattice constant (+2.4%), with a cutoff of 510 eV. Its points began at r²SCAN+rVV10's, and it had no search of its own for other sites or paths.", "search": "The learned potential PET-MAD-S v1.6.0 and then PET-OMat-S v1.0.0, corrected to this case's 13 r²SCAN+rVV10 points, proposed the structures. From 6 unlike places it found 3 sites and traced 2 paths between sites. Exchange with the surface's atoms isn't covered. Every energy here is DFT's, but which sites a saddle joins, and the stability of each point in other directions, rest on that corrected potential.", "left_out": "The energies have no zero-point or thermal part, and no spin–orbit coupling. The cell is neutral, and the surface has no defects but those named."}, "known_errors": ["Against 87 measured barriers on flat faces, mostly of metals, r²SCAN+rVV10's median error is 26% (0.08 eV), more often too high than too low, which misses our mark of 20%. Between cases that share an adatom or a substrate and differ by over 0.1 eV, it has the right order in 169 of 186 pairs, with a mean error of 47% of the mean difference. The measurements have errors too, and those of different laboratories sometimes differ severalfold. On the 67 that all three have, the median errors are 25% in r²SCAN+rVV10, 26% in PBEsol and 19% in RPBE.", "Against 26 measured adsorption energies of metal atoms, nearly all on metals, r²SCAN+rVV10's median error is 26% (0.53 eV; always guessing the measured median gives 15%), and it binds too strongly in 21. That misses our mark of 10%.", "A harder search from other starts, begun on another potential, was made for 24 random cases of this sort. It changed none of 31 barriers by over 0.03 eV, and 2 more had a value in only one of the searches. Rearranged structures are only met by chance, and it met one over 0.1 eV below the usual search's lowest in 1 of those cases. In one its lowest site was 1.6 eV (20%) higher.", "In 15 random cases on flat metals, two more layers with a finer k-mesh and more vacuum changed barriers by a mean of 0.01 eV (2% of their mean size) and at most 0.03 eV, and adsorption energies by a mean of 0.04 eV (1% or less of their mean size) and at most 0.14 eV. In 1 case the larger cell gave no barrier. In one more the two cells' lowest sites were unlike structures, 2.8 eV apart.", "In 11 random cases on flat metals, a wider cell changed barriers by a mean of 0.01 eV (3% of their mean size) and at most 0.07 eV, and adsorption energies by a mean of 0.04 eV (1% of their mean size) and at most 0.11 eV. In one more the two cells' lowest sites were unlike structures, 1.1 eV apart."], "meanings": "An adsorption energy is from the clean slab and the free atom, and is negative where the atom binds. A barrier for hopping is the highest saddle on the lowest route that was found from the adatom's lowest site to a copy of it, less that site's energy. A structure counts as rearranged, and not as a site, if an atom of the slab has left its place, or if the adatom lies over 2 Å below where it would touch the slab from above (by covalent radii).", "energies_eV": {"barrier for hopping, in the easiest direction": {"r²SCAN+rVV10": 0.041, "PBEsol": 0.052, "RPBE": 0.036}, "adsorption energy": {"r²SCAN+rVV10": -2.152, "PBEsol": -2.315, "RPBE": -1.922}}, "agreement_between_methods": ["The barrier for hopping spans 0.016 eV among these 3 methods, or 37% of their mean size.", "The adsorption energy spans 0.393 eV among these 3 methods, or 18% of their mean size.", "They agree on the sign of each energy that more than one of them gives."], "rates_per_second": {"about": "At 25, 100, 250 and 400 °C, for crossing one copy of that saddle from the site that its barrier counts from, by transition-state theory with no tunnelling or recrossing. Every method takes r²SCAN+rVV10's prefactors, which treat the adatom alone, on a held slab, as a quantum harmonic oscillator. The prefactors haven't been checked against measurements, and an error of 0.1 eV in a barrier changes a rate 49-fold at 25 °C and 5.6-fold at 400 °C.", "hopping, in the easiest direction": {"prefactor": "7.7e12, 8.3e12, 9.1e12, 9.5e12 (from vibrations of 18.4, 18.6 and 25.0 THz at the site, and 26.2 and 31.9 THz across the saddle)", "note": "The barrier is under 3 kT from 25 °C in r²SCAN+rVV10, PBEsol and RPBE. The motion is then no longer by separate hops, and the rate is only a scale.", "r²SCAN+rVV10": "1.6e12, 2.3e12, 3.7e12, 4.7e12", "PBEsol": "1.0e12, 1.6e12, 2.9e12, 3.9e12", "RPBE": "1.9e12, 2.7e12, 4.1e12, 5.1e12", "fastest_over_slowest": "1.9, 1.6, 1.4, 1.3"}}, "routes_in_r²SCAN+rVV10": {"barrier for hopping, in the easiest direction": "Routes of this height span the whole plane. On the corrected potential one of them has 2 moves, of 1.7 and 1.7 Å, and advances by (2.9, 0.0) Å."}, "sites_and_saddles_in_r²SCAN+rVV10": {"lowest site": {"place": "an fcc hollow (above no atom of the second layer)", "nearest_neighbours_A": "3 Au at 1.89", "height_over_the_clean_slab's_outermost_atom_A": 0.82, "most_displaced_atom_of_the_slab": "Au, by 0.09 Å", "adatom's_Bader_charge_e": -0.07, "adatom's_Hirshfeld_moment_muB": 0.0, "change_in_the_work_function_eV": -0.02, "atoms_around_the_adatom_A": "H 0.00 0.00 0.00; Au 0.00 1.73 -0.75; Au 1.50 -0.87 -0.76; Au -1.50 -0.87 -0.76; Au 2.92 1.68 -0.85; Au -2.92 1.68 -0.85; Au 0.00 -3.37 -0.85; Au 1.44 0.83 -3.20; Au 0.00 -1.67 -3.20; Au -1.44 0.83 -3.20"}, "saddle of the hop": {"energy_over_the_lowest_site_eV": 0.041, "place": "0.4 Å from an hcp hollow (above an atom of the second layer)", "nearest_neighbours_A": "2 Au at 1.80", "height_over_the_clean_slab's_outermost_atom_A": 1.03, "most_displaced_atom_of_the_slab": "Au, by 0.11 Å", "adatom's_Bader_charge_e": -0.06, "adatom's_Hirshfeld_moment_muB": 0.0, "change_in_the_work_function_eV": -0.02, "adatom's_rough_share_of_the_motion_along_the_path": 0.96, "atoms_around_the_adatom_A": "H 0.00 0.00 0.00; Au 1.13 1.05 -0.93; Au -0.35 -1.50 -0.93; Au -1.82 1.05 -1.04; Au 2.60 -1.50 -1.04; Au -0.34 0.19 -3.42; Au -0.34 3.57 -1.03; Au -3.27 -1.49 -1.03"}, "other site 1": {"energy_over_the_lowest_site_eV": 0.023, "place": "an hcp hollow (above an atom of the second layer)", "nearest_neighbours_A": "1 Au at 1.89, 2 Au at 1.90", "height_over_the_clean_slab's_outermost_atom_A": 0.9, "most_displaced_atom_of_the_slab": "Au, by 0.08 Å", "adatom's_Bader_charge_e": -0.07, "adatom's_Hirshfeld_moment_muB": 0.0, "change_in_the_work_function_eV": -0.02, "atoms_around_the_adatom_A": "H 0.00 0.00 0.00; Au 0.00 -1.71 -0.82; Au 1.48 0.86 -0.82; Au -1.48 0.86 -0.82; Au 0.00 0.00 -3.29; Au 2.93 -1.69 -0.90; Au 0.00 3.38 -0.90; Au -2.93 -1.69 -0.90"}}, "clean_surface": {"work_function_eV": {"r²SCAN+rVV10": 5.18, "PBEsol": 5.23, "RPBE": 4.95}, "top_layer's_d_band_centre_from_the_Fermi_level_eV": {"r²SCAN+rVV10": {"Au": -3.71}}}, "free_atom": {"moment_muB": {"r²SCAN+rVV10": 1.0, "PBEsol": 1.0, "RPBE": 1.0}}, "run_times": ["r²SCAN+rVV10 relaxation of a bulk metal in the DFT code (1 atoms): 8 s on 8 vCPUs (AMD EPYC).", "r²SCAN+rVV10 relaxation of a clean slab (64 atoms): 400 s on 16 vCPUs (AMD EPYC).", "search for sites and paths on the learned potential PET-MAD-S v1.6.0 (65 atoms): 110 s on 8 vCPUs (AMD EPYC).", "r²SCAN+rVV10 single points that steer the search in the DFT code, 3 runs (65 atoms): 79 to 210 s each on 16 vCPUs (AMD EPYC, AMD EPYC 9755).", "search for sites and paths on the learned potential PET-OMat-S v1.0.0, corrected to the DFT points so far, 3 runs (65 atoms): 93 to 119 s each on 8 vCPUs (AMD EPYC, Intel Xeon).", "r²SCAN+rVV10 points that settle a minimum, and its search for lower states, in the DFT code, 2 runs (65 atoms): 415 to 459 s each on 16 vCPUs (AMD EPYC).", "r²SCAN+rVV10 points that settle a saddle, and its search for lower states, in the DFT code, 2 runs (65 atoms): 486 to 800 s each on 16 vCPUs (AMD EPYC).", "r²SCAN+rVV10 single point of a clean slab, with the search for lower states, in the DFT code (64 atoms): 573 s on 16 vCPUs (AMD EPYC).", "r²SCAN+rVV10 states of a free atom in the DFT code (1 atoms): 43 s on 8 vCPUs (AMD EPYC).", "r²SCAN+rVV10 single points for the adatom's vibrations in the DFT code, 2 runs (65 atoms): 400 to 415 s each on 16 vCPUs (AMD EPYC 9755).", "PBEsol relaxation of a bulk metal in the DFT code (1 atoms): 7 s on 8 vCPUs (AMD EPYC).", "PBEsol relaxation of a clean slab, 2 runs (64 atoms): 18 to 185 s each on 16 vCPUs (AMD EPYC).", "PBEsol single point of a clean slab, with the search for lower states, in the DFT code (64 atoms): 234 s on 16 vCPUs (AMD EPYC).", "PBEsol states of a free atom in the DFT code (1 atoms): 8 s on 8 vCPUs (AMD EPYC).", "PBEsol points that settle a minimum, and its search for lower states, in the DFT code, 2 runs (65 atoms): 285 to 358 s each on 16 vCPUs (AMD EPYC).", "PBEsol points that settle a saddle, and its search for lower states, in the DFT code (65 atoms): 395 s on 16 vCPUs (Intel Xeon).", "RPBE relaxation of a bulk metal in the DFT code (1 atoms): 7 s on 8 vCPUs (AMD EPYC).", "RPBE relaxation of a clean slab, 2 runs (64 atoms): 19 to 195 s each on 16 vCPUs (AMD EPYC).", "RPBE single point of a clean slab, with the search for lower states, in the DFT code (64 atoms): 568 s on 16 vCPUs (AMD EPYC 9755).", "RPBE states of a free atom in the DFT code (1 atoms): 10 s on 8 vCPUs (AMD EPYC).", "RPBE points that settle a minimum, and its search for lower states, in the DFT code, 2 runs (65 atoms): 264 to 525 s each on 16 vCPUs (AMD EPYC, Intel Xeon).", "RPBE points that settle a saddle, and its search for lower states, in the DFT code (65 atoms): 344 s on 16 vCPUs (AMD EPYC)."]}